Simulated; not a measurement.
{"formula": "ScAuSn", "space_group": "F-43m", "property": "point defect", "of": {"defect": "interstitial Au"}, "method": {"name": "r²SCAN supercell at one k-point, searched from several starting structures in PBEsol, corrected for its size, and set against HSE06's band edges", "program": "VASP 6.6.1, with our DFT code for the band edges and the permittivity, and pydefect 0.10.1 for the correction", "known_error": "This sort of defect wasn't checked systematically, but donors' levels deeper than 0.1 eV were 0.4 eV from measured ones on average, and anion vacancies' 0.6 eV; formation energies were 0.5 eV off for Schottky and Frenkel pairs, nearly all in halides, and a like calculation of neutral oxygen vacancies was 0.8 eV off."}, "notes": ["Charges from +3 to −1 were calculated, in a supercell of 48 atoms whose images lie 11.2 Å apart. There, at one mean-value k-point, away from Γ, VASP relaxed six defect structures with PBEsol, and then, with r²SCAN, the best at each charge that the defect held. A relaxation stops, often at its first step in the second functional, once it is predicted to gain under 4 meV more in the first or 8 meV in the second, and that gain is counted. One that runs out of steps may have up to 50 meV left. The size correction (after Kumagai and Oba) uses a static permittivity of 19.9.", "Where Au has a partly filled d or f shell, its levels are less sure, since r²SCAN misplaces such a shell.", "Each charge's spin was chosen at a k-point that splits degenerate levels, and in PBEsol unless another came close there, so a higher one may be the true one. Only its likeliest places were calculated, so a lower one may have been missed. Only the nearest neighbours are listed, so longer bonds may be left out.", "The remaining notes are on the crystal's structure and ground state.", "In an intermetallic compound, boride, carbide or silicide of a transition metal, the gap in r²SCAN can be too wide as well as too narrow.", "With spin–orbit coupling a gap in r²SCAN is usually too narrow, so it needn't be nearer the real one than the gap without."], "values": {"host_band_gap_eV": 0.31, "stable_charges": [0, -1], "transition_levels": [{"charges": "0/-1", "above_valence_band_eV": 0.06, "below_conduction_band_eV": 0.25}], "formation_energy_with_fermi_level_at_valence_band_top_eV": {"+1": 1.35, "0": 1.3, "-1": 1.36}, "formation_energy_with_fermi_level_in_mid_gap_eV": 1.2, "growth_for_these_energies": {"favours_the_defect": "most", "chemical_potentials_from_elements_at_0_K_eV": {"Au": -0.16}, "in_equilibrium_with": ["solid ScAu₂ from the Materials Project", "solid AuSn from the Materials Project"]}, "opposite_growth": {"chemical_potentials_from_elements_at_0_K_eV": {"Au": -1.17}, "in_equilibrium_with": ["solid ScSn (structure by analogy)"], "adds_to_formation_energy_eV": 1.0}, "unpaired_electrons": {"0": 1, "-1": 0}}, "structure": {"cell": {"a": 6.464}, "sites": [["Sc", "4a", 0, 0, 0], ["Au", "4c", 0.25, 0.25, 0.25], ["Sn", "4b", 0.5, 0.5, 0.5]], "relaxed_in": "r²SCAN", "starting_structure": "a measured one from the Crystallography Open Database"}, "ground_state": {"method": "r²SCAN", "program": "our DFT code", "energy_above_hull_meV_per_atom": 0, "magnetic_order": "none"}, "notes_on_the_results": {"notes": ["Aligned by the mean electrostatic potential, HSE06's valence-band top lies 0.01 eV below r²SCAN's, and its conduction-band bottom 0.07 eV above r²SCAN's, whose gap is 0.23 eV with the supercell's settings. These values leave out spin–orbit coupling, which narrows the ground state's gap by 0.14 eV. Unless it is said below, a deep level stays put while those edges move, so its depth changes by that edge's shift.", "No positive state was found to be stable in the gap (though the crossing (+1/0) lies only 0.05 eV inside the valence band).", "At a charge of 0, with one unpaired electron, it has 4 Sc at 2.86 Å, 4 Sn at 2.86 Å and 6 Au at 3.26 to 3.28 Å. At a charge of −1, it has 4 Sc at 2.83 Å, 4 Sn at 2.86 Å and 6 Au at 3.27 to 3.30 Å.", "From its element at 0 K, whatever else that would form, it costs 0.16 eV less."]}, "run_times": {"this_property": ["Our DFT code, r²SCAN single point (3 atoms, 5×5×5 k-mesh): 7 s on 4 vCPUs (AMD EPYC).", "Our DFT code, HSE06 single point with band energies (3 atoms, 6×6×6 k-mesh, bands at 1 k-point): 11 s on 16 vCPUs (AMD EPYC).", "Our DFT code, r²SCAN single point with band energies (3 atoms, 7×7×7 k-mesh, bands at 4 k-points): 8 s on 4 vCPUs (AMD EPYC).", "Our DFT code, r²SCAN DFPT Γ-point phonons, permittivity and Born charges with their ground state (3 atoms, 7×7×7 k-mesh, further k-points of its own for the field's response): 19 s on 4 vCPUs (AMD EPYC).", "pydefect, finite-size charge corrections, 7 runs: 2 to 3 s each on 4 vCPUs (AMD EPYC), summing to 15 s.", "Its runs, timed or not, include those on the perfect crystal, and any on an element, but not those behind its hull of competing phases."]}}